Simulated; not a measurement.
{"formula": "LuAgSn", "space_group": "P-62m", "property": "Mössbauer parameters", "of": {"nucleus": "119Sn"}, "method": {"name": "r²SCAN", "program": "dft", "known_error": "In our tests its isomer shifts missed 27 measured ones by 0.12 mm/s on average, and its splittings were typically a quarter off, and too large for tin(II)."}, "notes": ["The parameters are for atoms at rest. Velocities are for the γ ray of 23.87 keV. The splitting has the sign of eQVzz, for the excited level's tabulated quadrupole moment Q of −132 mb (Stone, IAEA, INDC(NDS)-0833, 2021). A site's number counts its element's sites in the structure's order.", "The isomer shift is against CaSnO₃ or SnO₂, from the density at the nucleus by a straight line that is fitted to the measured shifts of 27 sites. How well it ranks similar crystals hasn't been tested.", "Spin–orbit coupling is left out, which can move the gradients at and beside Lu and Sn. In our tests it moved some heavy elements' by next to nothing, and Bi's in Bi₂Se₃ by over half.", "The remaining notes are on the crystal's structure and ground state.", "A real form can lie above another if it is made at high pressure or temperature. DFT can also misrank two forms, as r²SCAN puts rutile above anatase, and hcp Co above bcc."], "structure": {"cell": {"a": 7.272, "c": 4.426}, "sites": [["Lu", "3f", 0.4312, 0, 0], ["Ag", "3g", 0.7535, 0, 0.5], ["Sn", "1a", 0, 0, 0], ["Sn", "2d", "1/3", "2/3", 0.5]], "relaxed_in": "r²SCAN", "starting_structure": "a calculated one from the Materials Project"}, "values": {"sites": {"Sn1": {"isomer_shift_mm_per_s": 1.67, "quadrupole_splitting_mm_per_s": -0.21, "Vzz_1e21_V_per_m2": 2.55, "asymmetry": 0, "Vzz_axis": "along c"}, "Sn2": {"isomer_shift_mm_per_s": 1.68, "quadrupole_splitting_mm_per_s": 0.68, "Vzz_1e21_V_per_m2": -8.25, "asymmetry": 0, "Vzz_axis": "along c"}}, "mean_isomer_shift_mm_per_s": 1.68}, "ground_state": {"method": "r²SCAN", "program": "dft", "energy_above_hull_meV_per_atom": 15, "magnetic_order": "none"}, "notes_on_the_results": {"notes": ["By Löwdin's projections, Sn1's valence shell holds 1.43 s and 3.49 p electrons, of which the p orbital along the axis of Vzz holds 1.17 electrons, and the two across it 1.16 each on average; Sn2's valence shell holds 1.32 s and 3.40 p electrons, of which the p orbital along the axis of Vzz holds 1.16 electrons, and the two across it 1.12 each on average. These counts move charge from anions to cations, so they compare only between sites with like neighbours, and to about 0.03 electron. In our tests an imbalance of under 0.2 electron followed the gradient poorly. In a few test crystals an s electron was worth about +3.6 mm/s of shift, and a p electron −0.4.", "The remaining notes are on the crystal's structure and ground state.", "The crystal lies 15 meV per atom above another structure of this formula, one from the Materials Project in space group P6_3mc."]}, "run_times": {"this_property": ["r²SCAN single point with electric field gradients (9 atoms, 2,736 k-points): 35 s on 16 vCPUs (AMD EPYC).", "r²SCAN single point with electric field gradients (9 atoms, 1,215 k-points): 67 s on 4 vCPUs (AMD EPYC).", "r²SCAN single point (9 atoms, 539 k-points): 54 s on 4 vCPUs (AMD EPYC).", "Together these used 17 vCPU-minutes."]}}